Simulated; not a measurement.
{"formula": "Sr6Co4O13", "space_group": "C2/m", "property": "relaxed structure and formation energy", "method": {"name": "r²SCAN+U (U = 2.3 eV on Co)", "program": "dft", "known_error": "On oxides and halides with a U in our tests, it missed measured formation enthalpies by 0.03 eV per atom and volumes by 1% on average. Its competing phases and elements may have used any of our builds. Put on one zero, their energies agreed within 0.13 meV per atom in nine of ten, but about one magnetic run in fifty ended in another state."}, "notes": ["A learned potential took the relaxation's first steps, and DFT finished it. No distortion of lower symmetry was looked for, except any that an order of spins or orbitals brings, so the crystal may be unstable against one.", "The hull is built from a list of measured and predicted phases of these elements, in the same method. Most of those were relaxed by a learned potential and then loosely by DFT, which in a few left the potential's cell as it was.", "The energies of the metals with a U, and of O₂, F₂ and Cl₂, each have a shift that is fitted to measured formation enthalpies.", "A label such as Sr1 counts that element's sites, in the structure's order.", "The formation energy is relative to fcc Sr (ferromagnetic in r²SCAN, unlike the real metal; the moments lower that metal by about 8 meV per Sr atom), Co's fitted energy and O₂'s fitted energy.", "Our list of phases has no other structure of this formula, so none was compared.", "In our tests on oxides, the gap in r²SCAN with a U missed measured ones by 0.5 eV on average, and was about as often too wide as too narrow.", "r²SCAN+U can choose the wrong magnetic order, or give one to a crystal that really has none.", "With a U, an order of the d orbitals can distort a crystal far more than it really does."], "caution": "Some of these results are doubtful; see the notes after them.", "values": {"formation_energy_eV_per_atom": -2.202, "energy_above_hull_meV_per_atom": 19, "band_gap_eV": 0.86, "density_g_per_cm3": 5.36, "volume_Å3_per_atom": 13.05, "magnetic_order": "antiferromagnetic", "kind_of_order_is_decided_in_this_method": false, "net_moment_μB_per_formula_unit": 0.0, "dimensions_of_bonding": 3, "is_polar": false, "nearest_neighbours_Å": {"Co–O": 1.85, "Sr–O": 2.43}, "neighbours": {"Sr1 and Sr2": "10 O at 2.62 to 2.76 Å", "Sr3": "9 O at 2.60 to 2.78 Å", "Sr4": "9 O at 2.43 to 2.79 Å", "Co1": "5 O (1 at 1.85 and 4 at 1.86 Å) [CoO₅ square pyramid]", "Co2": "6 O (2 at 1.87, 2 at 2.06 and 2 at 2.07 Å) [CoO₆ octahedron, uneven bonds, angles 87 to 93°]", "O1, O4 and O5": "2 Co at 1.86 to 2.07 Å (166 to 180° apart) and 4 Sr at 2.60 to 2.76 Å", "O2": "1 Co at 1.85 Å and 5 Sr (1 at 2.43, 2 at 2.78 and 2 at 2.79 Å)", "O3": "1 Co at 1.87 Å and 5 Sr at 2.60 to 2.77 Å"}, "shortest_distances_of_other_pairs_Å": {"Sr–Co": 3.1, "Sr–Sr": 3.51, "Co–Co": 3.74}, "lowest_mixture_of_other_formulas": [{"formula": "Sr6Co5O15", "space_group": "R3", "share_of_atoms": 0.754, "formation_energy_eV_per_atom": -2.112, "structure_is_from": "the Materials Project"}, {"formula": "Sr3Co2O6", "space_group": "R-3c", "share_of_atoms": 0.159, "formation_energy_eV_per_atom": -2.286, "structure_is_from": "the Materials Project"}, {"formula": "SrO", "space_group": "Fm-3m", "share_of_atoms": 0.087, "formation_energy_eV_per_atom": -3.05, "structure_is_from": "the Materials Project"}], "energy_above_that_mixture_meV_per_atom": 19}, "structure": {"cell": {"a": 19.788, "b": 5.513, "c": 5.505, "beta": 90.24}, "sites": [["Sr", "2a", 0, 0, 0], ["Sr", "2d", 0, 0.5, 0.5], ["Sr", "4i", 0.1798, 0, 0.9985], ["Sr", "4i", 0.3227, 0, 0.4998], ["Co", "4i", 0.1061, 0, 0.5001], ["Co", "4i", 0.4054, 0, 0.0017], ["O", "2b", 0, 0.5, 0], ["O", "4i", 0.1998, 0, 0.4994], ["O", "4i", 0.311, 0, 0.0011], ["O", "8j", 0.0887, 0.2343, 0.7352], ["O", "8j", 0.0907, 0.2346, 0.2628]], "relaxed_in": "r²SCAN+U (U = 2.3 eV on Co)", "before_relaxation": {"source": "a calculated one from the Materials Project", "space_group": "Cmmm", "cell": {"a": 5.486, "b": 20.225, "c": 5.492}, "sites": [["Sr", "2a", 0, 0, 0], ["Sr", "2c", 0.5, 0, 0.5], ["Sr", "4i", 0, 0.1816, 0], ["Sr", "4j", 0, 0.3207, 0.5], ["Co", "4i", 0, 0.4063, 0], ["Co", "4j", 0, 0.1067, 0.5], ["O", "2b", 0.5, 0, 0], ["O", "4i", 0, 0.3081, 0], ["O", "4j", 0, 0.1979, 0.5], ["O", "16r", 0.2388, 0.09, 0.2609]]}}, "notes_on_the_results": {"notes": ["The crystal's structure is within 0.1 Å of space group Cmmm.", "The crystal's relaxation began in space group Cmmm with 23 atoms in the primitive cell, and didn't keep that symmetry.", "Through their 10 O, Sr1 and Sr2 each share faces with 6 Sr and 4 Co, edges with 4 Co, and corners with 10 Sr. Through their 9 O, Sr3 and Sr4 each share faces with 5 Sr and 4 Co, edges with 4 Sr, and corners with 8 Sr and 1 Co. Through its 5 O, Co1 shares faces with 4 Sr, edges with 4 Sr, and corners with 1 Sr and 4 Co (Co–O–Co 166 to 168°). Through its 6 O, Co2 shares faces with 8 Sr, and corners with 1 Sr and 5 Co (Co–O–Co 166 to 180°).", "Occupations of the d shells' natural orbitals, out of 1 for each spin, with U = 2.3 eV on Co: Co2, majority 1.00 × 3, 0.97, 0.96 and minority 1.00, 0.41, 0.20 × 2, 0.19; Co1, majority 1.00 × 3, 0.99, 0.71 and minority 0.99, 0.44, 0.41, 0.25, 0.24.", "The electrons with a U may settle in several states, and this is the lowest that a search found in this cell. The orbitals with a U have less symmetry than the starting structure, and the atoms were free to follow.", "Whether the band gap is direct is left open, since the calculated cell, of 46 atoms, is nearly 4 copies of a smaller one, whose bands it folds together."]}, "run_times": {"relaxation_and_ground_state": ["The learned potential PET-OMat, first guess at the structure, which DFT may not use (23 atoms): 13 s on 4 vCPUs (AMD EPYC).", "r²SCAN+U single point, 4 runs (23 atoms): from 24 s to 47 s (both of those: 36 k-points, spin-polarised) on 4 vCPUs, summing to 2.0 min.", "r²SCAN+U single point, 36 runs (spin-polarised): from 8 s (46 atoms, 15 k-points, light settings) to 63 s (46 atoms, 40 k-points, light settings) on 16 vCPUs, summing to 14 min.", "r²SCAN+U search for the lowest filling of the orbitals, 2 runs (spin-polarised, light settings): 3.5 min (46 atoms, 6 k-points) and 12 min (23 atoms, 15 k-points) on 4 vCPUs.", "r²SCAN+U relaxation, 8 runs: from 17 s (23 atoms, 128 k-points, 4 steps) to 83 s (46 atoms, 40 k-points, spin-polarised, 6 steps) on 16 vCPUs, summing to 4.5 min.", "r²SCAN+U single point with band energies, 3 runs (46 atoms, 64 k-points, spin-polarised): from 51 s (bands at 26 k-points) to 2.4 min (bands at 85 k-points) on 16 vCPUs (AMD EPYC), summing to 4.1 min.", "Together these used 7.1 vCPU-hours."]}}